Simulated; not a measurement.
{"fragment": "star-C4", "formula": "C4", "abbreviations": {"star-C4": "three bare carbon atoms around a fourth, C4"}, "face": "NiSi₂(111)", "about": "Part of a survey of atoms and small clusters of C, B, Si and P, some with N or O, which a precursor or co-reactant might leave in the thermal atomic layer deposition of NiSi2 on itself. The slab was cut from the crystal at rev-vdW-DF2's lattice (a = 5.437 Å), and is 10.9 Å thick, with its lowest 50% of atoms held and Si outermost. In rev-vdW-DF2 it had the lowest surface energy of 18 endings of 9 low-index faces that aren't polar, each in its smallest cell, at chemical potentials midway between those of the film's equilibria with its two neighbouring solids. In rev-vdW-DF2's tests of this slab with Cl, CO and an adatom, a finer k-mesh than the energies' moved an energy of adsorption by up to 0.02 eV (2.5%), a wider cell (where the site was the same) by 0.009 eV (1.1%), and more held layers by 0.01 eV (1.2%), where the percentages are of those energies' mean size.", "method": "Plane-wave PAW DFT. rev-vdW-DF2 made the structures and vibrations, from starts that learned potentials proposed, and r²SCAN+rVV10, optB88-vdW and RPBE are single points on those structures. optB88-vdW is close kin to rev-vdW-DF2, so their agreement shows little, and RPBE has no dispersion, so it binds large fragments too weakly. A star marks what is adsorbed. Each fragment is alone in its cell on a clean face, where a film that grows is crowded and rough. Energies are electronic, with no zero-point energy unless they say so. The slab is Ni36Si72, with its lowest 54 atoms held, in a cell of 1.15 nm² by 25 Å, with a dipole correction. Its k-mesh is 2×2 shifted for structures and 3×3 shifted for energies, which are extrapolated from a Gaussian smearing of 0.2 eV. Each energy had a search for lower electronic states. rev-vdW-DF2's also tested for a magnet, and the other methods have spin only where it found one. Free molecules and solids were relaxed in rev-vdW-DF2 too, in cells and meshes of their own, and each method has one cutoff for them and the slab. Atoms count as bonded within 1.22 times the sum of their covalent radii plus 0.1 Å, and hollows of different stacking aren't told apart. Wavenumbers are with the slab held still, so by the reduced mass the stretch of a bond to one of its atoms is too low, by up to about half where that atom is much the lighter.", "search": "The learned potential PET-MAD relaxed 112 starts, which were made by docking it at random sites. It then tried 64 changes to the lowest. Another learned potential relaxed 144 more starts. DFT relaxed 3 of the proposed structures.", "known_errors": ["Against 9 binding energies of H, O and small molecules on Ru, Rh and Ir, derived from measurements, the mean absolute error was 0.33 eV (29% of the mean size) in rev-vdW-DF2, 0.49 (43%) in r²SCAN+rVV10, 0.33 (29%) in optB88-vdW and 0.29 (25%) in RPBE. In rev-vdW-DF2, all of them were too strong. RPBE's error is mostly that of NH₃ and two alkanes, which it binds too weakly or not at all. In rev-vdW-DF2, 7 differences between them of over 0.2 eV (0.61 on average) were 25% off, and 100% had the right sign. So rev-vdW-DF2 missed our pass mark (0.2 eV and 25%, with differences under 50% off and 85% right in sign). Trends between faces are barely tested. No measured case had a halogen, a precursor or a large ligand, or was on Mo or a compound.", "No measured case had B, Si, P, a bare cluster or a C–C scission, and the error in an energy of formation grows with each atom.", "A random 75 early fragments were searched again, about three times as hard and from another seed. In rev-vdW-DF2 that found a state over 0.1 eV lower (3% of a mean formation energy) in 6 of them, by at most 0.8 eV. The larger ones among them had had about 50 to 65 starts on PET-MAD, where later ones have 112."], "first_starts_that_became_something_else_on_PET-MAD": {"cyclo[C(C)CC]*": 32, "CCCC*": 27, "[C]1[C]2[C][C]12*": 4}, "formation_energy_eV": {"reaction": "4 CH4(g) → star-C4* + 8 H2(g)", "rev-vdW-DF2": 10.58, "r²SCAN+rVV10": 11.58, "optB88-vdW": 10.26, "RPBE": 11.77, "range": "1.51 eV, 14% of their mean size (1.32 eV without RPBE)", "signs": "agree"}, "formation_energy_per_atom_eV": {"rev-vdW-DF2": 2.64, "r²SCAN+rVV10": 2.89, "optB88-vdW": 2.56, "RPBE": 2.94}, "in_rev-vdW-DF2": {"bonded": "C to 1 Ni and 2 Si (×3); C to 1 Ni and 1 Si", "bonds_to_the_slab_Å": {"C1–Si(s)": [1.85, 1.93], "C1–Ni(s)": [2.15], "C2–Ni(s)": [2.01], "C2–Si(s)": [2.37], "C3–Si(s)": [1.84, 1.89], "C3–Ni(s)": [2.22], "C4–Si(s)": [1.83, 1.83], "C4–Ni(s)": [2.31]}, "own_bonds_Å": {"C1–C2": 1.46, "C2–C3": 1.46, "C2–C4": 1.42}, "bader_charge_e": -4.38, "bader_charges_e": {"C1": -1.4, "C2": -0.07, "C3": -1.41, "C4": -1.51}, "work_function_eV": {"clean": 4.74, "with_it": 4.65}, "d_band_centre_of_the_bonded_atoms_when_clean_eV": -2.67, "largest_move_of_a_slab_atom_Å": 1.37, "wavenumbers_cm-1": "318 401 457 478 520 654 677 757 847 1043 1128 1293", "poses_and_their_eV_above_it_on_the_structures_mesh": [["C to 1 Ni and 2 Si (×3); C to 1 Ni and 1 Si", 0.0], ["C to 1 Ni and 1 Si (×3)", 0.37]], "structure_Å": "C1 0.00 0.00 1.31; C2 1.44 -0.16 1.49; C3 2.05 1.13 1.17; C4 2.08 -1.38 1.15; Ni(s) 1.16 -0.04 -0.50; Si(s) 0.33 1.84 0.86; Si(s) -0.93 -1.20 0.26; Si(s) 3.25 1.16 -0.24; Si(s) 1.38 -2.47 -0.14; Si(s) 3.75 -1.57 0.41"}, "notes_on_the_results": {"doubts": ["It moves an atom of the slab by 1.37 Å, so it doesn't simply lie on the face as that was cut."]}, "run_times": ["a search for a fragment's poses with the learned potential PET-MAD (112 atoms): 595 s on 16 vCPUs (AMD EPYC).", "relaxations with a learned potential, and not DFT (112 atoms): 18 s on one shared H100.", "rev-vdW-DF2 relaxation of a slab, 4 runs (108 to 112 atoms): 33 to 444 s each on 16 vCPUs (AMD EPYC, Intel Xeon).", "rev-vdW-DF2 single point on a slab, with a search for lower electronic states, 3 runs (108 to 112 atoms): 17 to 292 s each on 16 vCPUs (AMD EPYC).", "r²SCAN+rVV10 single point on a slab, with a search for lower electronic states, 2 runs (108 to 112 atoms): 141 to 221 s each on 16 vCPUs (AMD EPYC, Intel Xeon).", "optB88-vdW single point on a slab, with a search for lower electronic states, 2 runs (108 to 112 atoms): 29 to 175 s each on 16 vCPUs (AMD EPYC, Intel Xeon).", "RPBE single point on a slab, with a search for lower electronic states, 2 runs (108 to 112 atoms): 36 to 77 s each on 16 vCPUs (AMD EPYC, Intel Xeon).", "rev-vdW-DF2 force constants of an adsorbate by finite differences in the DFT code (112 atoms): 463 s on 16 vCPUs (AMD EPYC)."]}